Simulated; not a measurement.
{"formula": "Rh2MnSn", "space_group": "Fm-3m", "property": "plasma frequency and Fermi velocity", "method": {"name": "r²SCAN", "program": "The DFT code and BoltzTraP2 26.3.1", "known_error": "In our tests on 28 metals, its plasma frequencies missed the measured ones by 13% in the median and were mostly too high, most of all in the magnets Fe and FeSn, at 1.7 and 2.6 times the measured."}, "notes": ["BoltzTraP2 interpolated the bands from 120 irreducible k-points. The sums over the Fermi surface are at 300 K, without spin–orbit coupling. The plasma frequency is Drude's, unscreened. All electrons are taken to have one mean free path λ, which isn't calculated. Correlations that make electrons heavier are left out.", "These are the figures of the magnetic order that is given, and can change much with that order.", "The remaining notes are on the crystal's structure and ground state.", "r²SCAN can give a metal moments that are too large, or that the real one lacks, and can choose the wrong order."], "structure": {"cell": {"a": 6.253}, "sites": [["Rh", "8c", 0.25, 0.25, 0.25], ["Mn", "4a", 0, 0, 0], ["Sn", "4b", 0.5, 0.5, 0.5]], "relaxed_in": "r²SCAN", "starting_structure": "a calculated one from the Alexandria database"}, "values": {"plasma_frequency_eV": 4.84, "rms_fermi_velocity_1e5_m_per_s": 6.87, "resistivity_times_mean_free_path_1e-16_ohm_m2": 15.6, "spin_polarisation_of_current_percent": 86}, "ground_state": {"method": "r²SCAN", "program": "dft", "energy_above_hull_meV_per_atom": 0, "magnetic_order": "ferromagnetic"}, "notes_on_the_results": {"notes": ["The mean plasma frequency is 4.66 eV for the majority spin and 1.28 eV for the minority spin, which add in squares. In these sums the two spins have 0.24 and 0.05 states per eV and atom, with root-mean-square velocities of 7.32 and 4.26 × 10⁵ m/s. With one relaxation time, the current's spin polarisation is 86%, in favour of the majority spin.", "The remaining notes are on the crystal's structure and ground state.", "The crystal's relaxation began in space group I4/mmm with 4 atoms in the primitive cell, and ended within 0.03 Å of the higher symmetry of space group Fm-3m."]}, "run_times": {"this_property": ["r²SCAN single point with band energies, 2 runs (4 atoms, 15×15×15 k-mesh, spin-polarised): 16 s (bands at 56 k-points) and 17 s (bands at 120 k-points) on 4 vCPUs (AMD EPYC).", "r²SCAN single point with band energies (4 atoms, 15×15×15 k-mesh, bands at 320 k-points, spin-polarised): 12 s on 16 vCPUs (AMD EPYC).", "BoltzTraP2, band interpolation and Boltzmann transport, 2 runs (4 atoms, 7 bands): 11 s (120 irreducible k-points) and 12 s (56 irreducible k-points) on 4 vCPUs (Intel Xeon).", "Together these used 6.9 vCPU-minutes."]}}